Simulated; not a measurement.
{"formula": "YGaO3", "space_group": "P6_3cm", "property": "second-order optical susceptibility", "method": {"name": "r²SCAN perturbation theory to third order, for the electrons at low frequency with the ions held", "program": "The DFT code, with our own scripts for the figures over directions", "known_error": "In our tests on 17 crystals with gaps over 1.5 eV in r²SCAN, a main entry was typically 15% from the one measured with infrared light and at worst 3 times it, in NaNO₂, and small entries were far rougher."}, "notes": ["The response has local fields but no excitons, and keeps r²SCAN's own gap, which is about 3.7 eV on its k-mesh, though a mesh can miss the band edges.", "d is half of χ⁽²⁾, in Voigt's notation with x along a and z along c. Symmetry, and Kleinman's at low frequency, gives the entries that aren't listed, and all change sign in the inverted crystal.", "A powder's d is Kurtz and Perry's root mean square over orientations, which ignores phase matching. The largest d is a size, without its sign.", "The remaining notes are on the crystal's structure and ground state.", "A real form can lie above another if it is made at high pressure or temperature. DFT can also misrank two forms, as r²SCAN puts rutile above anatase, and hcp Co above bcc.", "The gap in r²SCAN is typically 20 to 30% too narrow, by our tests."], "caution": "The crystal's structure or ground state is in some doubt; see the notes after the results.", "structure": {"cell": {"a": 6.052, "c": 11.623}, "sites": [["Y", "2a", 0, 0, 0], ["Y", "4b", "1/3", "2/3", 0.0408], ["Ga", "6c", 0.3343, 0, 0.2743], ["O", "2a", 0, 0, 0.2957], ["O", "4b", "1/3", "2/3", 0.2566], ["O", "6c", 0.3071, 0, 0.1124], ["O", "6c", 0.3591, 0, 0.4353]], "relaxed_in": "r²SCAN", "starting_structure": "a calculated one from the Materials Project"}, "values": {"powder_d_pm_per_V": 0.47, "largest_d_with_pump_and_harmonic_polarised_alike_pm_per_V": 0.76, "light_polarised_for_that_d": "along c", "d_pm_per_V": {"d33": 0.76, "d31": -0.46}, "refractive_indices_for_light_polarised": {"across c": 1.974, "along c": 1.979}, "miller_ratio_pm_per_V": 0.019}, "ground_state": {"method": "r²SCAN", "program": "dft", "energy_above_hull_meV_per_atom": 38, "magnetic_order": "none"}, "notes_on_the_results": {"notes": ["Miller's ratio is the powder's d over the cube of the mean linear susceptibility. The run bounds its own numerical error at 0.03 pm/V in an entry of d.", "The remaining notes are on the crystal's structure and ground state.", "Another structure of this formula, one built by analogy in space group Pnma, lies 7 meV per atom below the crystal."]}, "run_times": {"this_property": ["r²SCAN DFPT Raman tensors and χ⁽²⁾ with their ground state (30 atoms, 18 k-points, 144-point k-mesh for the field's response in a reduced basis): 47 min on 16 vCPUs (AMD EPYC)."]}}